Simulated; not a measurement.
{"formula": "SbTeI", "space_group": "C2/m", "property": "an insulator's gap by GW with its levels iterated, and r²SCAN's screening held", "method": {"name": "evGW₀, starting from the crystal as relaxed in r²SCAN+rVV10", "program": "VASP 6.6.1; our DFT code", "as_run": ["evGW₀, by VASP on top of our DFT code's G₀W₀, on the structure that r²SCAN+rVV10 relaxed in our DFT code, without spin–orbit coupling or phonons. The levels in G are iterated, while the orbitals and the screening stay r²SCAN's."], "by_quantity": ["band gap, least direct gap: evGW₀"], "in_general": "The quasiparticle levels are put back into the Green's function until they reproduce themselves, while the orbitals and the screening stay r²SCAN's. That suits s and p semiconductors, and fails where r²SCAN's bands are poor. Spin–orbit coupling and phonons are left out. On nine simple solids it missed measured gaps, with phonons' effect removed, by 0.1 eV on average and 0.4 at worst. Our DFT code calculates the first step and VASP the further cycles. Our own scripts extrapolate the first step in plane waves and k-points, add the cycles' change, and interpolate onto denser bands.", "caveats": ["It is sometimes given in P-1, a subgroup of this structure's C2/m."]}, "notes": ["evGW₀, by VASP on top of our DFT code's G₀W₀, on the structure that r²SCAN+rVV10 relaxed in our DFT code, without spin–orbit coupling or phonons. The levels in G are iterated, while the orbitals and the screening stay r²SCAN's."], "values": {"band_gap_by_evGW₀_in_eV": 1.47, "least_direct_gap_by_evGW₀_in_eV": 1.88}, "structure": {"cell": {"a": 13.865, "b": 4.25, "c": 9.355, "beta": 129.02}, "sites": [["Sb", "4i", 0.1322, 0, 0.2553], ["Te", "4i", 0.1761, 0, 0.5955], ["I", "4i", 0.4193, 0, 0.1359]], "relaxed_in": "r²SCAN+rVV10", "starting_structure": "a measured one from the Crystallography Open Database"}, "notes_on_the_results": {"notes": ["Band gap by evGW₀: 1.47 eV, indirect, from a point near k = (0, 0.15, 0) to a point near k = (0.27, 0, 0.38). The least direct gap is 1.88 eV, at a point near k = (0.34, 0, 0.35). Here k is in the reciprocal axes of the conventional cell.", "Between the two edge states r²SCAN gives a gap of 0.94 eV, one step of GW from it gives 1.39 and evGW₀ gives 1.47.", "One step keeps only the share Z of the correction, 0.76 at the top and 0.77 at the bottom, and iterating the levels restores part of the rest.", "Convergence: the first step is our DFT code's, extrapolated in its k-mesh and basis, with a remainder that is fitted to higher cutoffs in small cells. What the cycles add to it is VASP's, on 16 k-points with the screening cut off at 100 eV. The numerical error is about ±0.09 eV, its largest part from the first step's extrapolations.", "Spin–orbit coupling narrows r²SCAN's gap by 0.13 eV, which isn't included."], "on_the_method": {"caveats": ["The numerical error is about ±0.09 eV, its largest part from the first step's extrapolations."], "uncertainty_of_the_calculation": {"band gap": "0.09 eV"}}}, "run_times": {"this_calculation": ["Our DFT code, G₀W₀@r²SCAN quasiparticle energies with their ground state, 4 runs (6 atoms): from 35 s (3 k-points, 534 bands, 100 eV screening cutoff) to 8.6 min (24 k-points, 534 bands, 100 eV screening cutoff) on 4 vCPUs (Intel Xeon), summing to 13 min.", "Our DFT code, G₀W₀@r²SCAN quasiparticle energies with their ground state (6 atoms, 80 k-points, 534 bands, 100 eV screening cutoff): 10 min on 60 vCPUs (AMD EPYC).", "Our DFT code, G₀W₀@r²SCAN quasiparticle energies with their ground state (6 atoms, 3 k-points, 2,093 bands, 260 eV screening cutoff): 1.7 min on 16 vCPUs (AMD EPYC).", "Our DFT code, r²SCAN+rVV10 single point with band energies, 2 runs (6 atoms, 120 k-points): 19 s (bands at 4 k-points) and 36 s (bands at 28 k-points) on 4 vCPUs (Intel Xeon).", "Our DFT code, r²SCAN single point, 2 runs (6 atoms): 11 s (48 k-points) and 19 s (200 k-points) on 4 vCPUs (Intel Xeon).", "Our DFT code, r²SCAN single point with band energies, 5 runs (6 atoms, 48 k-points): from 8 s (bands at 5 k-points) to 25 s (bands at 88 k-points) on 4 vCPUs (Intel Xeon), summing to 71 s.", "Our DFT code, r²SCAN+SOC single point with band energies (6 atoms, 48 k-points, with a search for the band edges over many further k-points): 2.2 min on 16 vCPUs (AMD EPYC)."]}}